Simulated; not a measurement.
{"material": "amorphous Si₈₂Ge₁₀Ca₈ oxide", "nominal_atomic_percent": {"Ca": 2.74, "Ge": 3.42, "O": 65.75, "Si": 28.08}, "how_its_cells_were_made": "The learned potential PET-MAD-S 1.6 cooled 6 melts of about 100 atoms (starting temperature 3900 to 4400 K) at 87 to 96 K/ps, with its pressure corrected to DFT's, to 45% of their starting temperature, and then to 300 K in a few ps. VASP, in r²SCAN+rVV10 without spin, then relaxed each glass's atoms and volume at 0 K. Springs kept the hot anions from pairing. So fast a quench leaves more disorder than a real glass has, and the composition may really crystallise or unmix.", "cell": "Number 2 of 6. One cell's values scatter about the glass's.", "atoms_in_the_cell": {"Ca": 2, "Ge": 4, "O": 66, "Si": 28}, "structure": {"method": "A learned potential's quench, last relaxed in r²SCAN+rVV10 by our DFT code.", "cubic_cell_side_angstrom": 11.197, "positions_angstrom": {"Ca": [[7.23, 3.35, 8.59], [5.08, 1.18, 8.99]], "Ge": [[4.51, 6.63, 0.78], [0.26, 3.31, 0.85], [9.55, 11.07, 4.94], [6.6, 11.1, 4.21]], "O": [[2.6, 0.79, 4.46], [10.95, 0.63, 4.24], [2.06, 6.9, 9.07], [2.62, 1.17, 9.16], [8.09, 3.3, 0.96], [10.02, 9.66, 5.86], [9.95, 2.97, 8.49], [1.25, 2.9, 4.16], [1.13, 2.57, 7.38], [1.77, 4.07, 1.14], [2.09, 0.13, 6.92], [8.05, 4.23, 5.48], [9.76, 2.91, 4.02], [7.27, 8.08, 2.74], [1.06, 9.0, 1.5], [10.49, 4.14, 6.23], [10.34, 4.62, 0.75], [7.49, 7.77, 9.27], [5.82, 2.13, 1.71], [3.16, 5.11, 7.4], [4.26, 4.83, 0.51], [1.13, 6.97, 3.16], [7.95, 10.05, 7.95], [10.22, 10.42, 0.49], [8.54, 7.71, 0.47], [0.66, 9.01, 10.1], [3.4, 3.0, 5.84], [4.44, 8.35, 11.19], [11.15, 2.05, 2.0], [5.62, 9.74, 9.17], [9.86, 7.72, 2.9], [3.82, 2.74, 3.28], [6.6, 10.63, 5.89], [6.06, 1.56, 4.28], [3.13, 8.81, 3.04], [5.47, 4.68, 6.05], [2.76, 6.92, 1.16], [3.78, 9.93, 5.41], [9.16, 1.03, 10.07], [1.26, 9.67, 5.09], [7.94, 0.74, 1.07], [2.55, 4.34, 9.83], [8.87, 0.81, 6.25], [0.59, 4.97, 8.27], [6.53, 2.18, 10.38], [6.11, 6.49, 11.14], [1.51, 0.04, 0.17], [6.92, 6.24, 4.47], [6.91, 1.31, 7.81], [3.28, 2.25, 0.13], [0.1, 0.62, 8.66], [3.03, 9.28, 9.04], [6.14, 3.99, 3.57], [8.29, 5.39, 10.47], [0.26, 2.43, 10.53], [10.18, 5.44, 4.04], [7.82, 10.03, 10.56], [8.29, 10.86, 3.73], [5.24, 8.08, 4.54], [5.11, 6.59, 2.44], [0.83, 8.68, 7.52], [11.09, 7.41, 5.38], [8.31, 5.72, 1.97], [4.05, 10.99, 10.74], [5.34, 10.32, 3.28], [4.93, 3.22, 8.1]], "Si": [[0.21, 8.85, 6.02], [4.23, 3.97, 6.88], [4.27, 9.46, 10.09], [8.82, 11.1, 0.01], [2.06, 7.91, 2.2], [3.03, 3.91, 0.12], [9.58, 4.23, 4.92], [7.57, 0.13, 7.0], [2.77, 0.83, 10.76], [8.73, 4.74, 0.75], [2.4, 10.75, 5.45], [7.06, 2.08, 0.67], [6.11, 7.22, 3.49], [1.62, 8.45, 8.92], [2.78, 2.41, 4.46], [11.15, 3.68, 7.58], [7.23, 9.38, 9.21], [10.88, 6.88, 3.86], [0.55, 9.9, 0.27], [1.49, 1.12, 8.0], [2.14, 5.34, 8.64], [11.11, 2.12, 3.61], [4.32, 9.28, 4.03], [5.44, 2.59, 3.18], [6.6, 4.74, 4.91], [10.44, 1.74, 9.48], [7.55, 6.88, 10.64], [8.53, 7.34, 2.05]]}}, "density": {"method": "The volume that VASP's r²SCAN+rVV10 gave after the learned potential's quench.", "known_error": "It was 4% from the measured density (root mean square) in 45 oxide glasses and dense films.", "g_per_cm3": 2.62}, "thermal_conductivity": {"method": "Calculated by the harmonic theory of Allen and Feldman, in r²SCAN+rVV10 without spin, by our plane-wave PAW DFT code. That relaxed the cell's atoms again at its volume, to 0.003 eV/Å, and found its force constants by perturbation theory, at 500 eV and Γ. They were interpolated to 4×4×4 wavevectors, with the long-ranged forces of the Born charges. A mode's diffusivity sums its couplings to the others by the heat flux, and we gave that sum's delta function a Gaussian's standard deviation of 1.5 meV, which is four spacings of the lower half of the modes. The modes have Bose–Einstein statistics, and the structure is frozen at every temperature. Anharmonicity, the long free paths of sound waves, any electrons' heat and a film's interfaces are left out.", "known_error": "It usually reads low, and it failed its check on films. For about 55 bulk oxide glasses at room temperature, it gave a median 0.8 of the measured value, and 0.65 to 1.1 for eight in ten. About a quarter of those were measured as diffusivities, which we multiplied by our own heat capacities. For 19 oxide and nitride films the median was 0.8 too, but that range was 0.5 to 1.6, and it predicted the changes between one laboratory's films no better than assuming none. In–Zn and In–Ga–Zn oxides read 0.45 to 0.75, and no oxide of Hf or Zr could be checked. Other temperatures are nearly unchecked, and the cold values can be much lower still, as Si₃N₄'s was at 100 K.", "at_300_k_w_per_m_k": 0.897, "along_x_y_and_z_at_300_k_w_per_m_k": [1.02, 0.882, 0.787], "by_temperature_w_per_m_k": {"100 K": 0.463, "150 K": 0.634, "200 K": 0.751, "250 K": 0.834, "300 K": 0.897, "400 K": 0.983, "500 K": 1.04, "600 K": 1.07}}, "dielectric_response": {"method": "Perturbation theory in r²SCAN+rVV10 by our DFT code, on a shifted 2×2×2 mesh, with the ions' part from the harmonic modes at Γ. One soft mode can dominate that part in a cell.", "known_error": "These weren't themselves checked against measurements. In 356 oxide cells both constants were a median 2% above those of a method in VASP, whose static constant erred by about 25% against measured oxides. That one was 1.6 to 1.8 times too high for five of nine films with much La or Zr, and only 0.4 to 0.6 of the four highest measured constants, those of Nb₂O₅, SrTa₂O₆, LaLuO₃ and a bismuth borate.", "electronic_dielectric_constant": 2.34, "static_dielectric_constant": 4.76, "mean_born_charges_e": {"Ca": 2.31, "Ge": 3.3, "O": -1.65, "Si": 3.26}}, "run_times": ["r²SCAN+rVV10 relaxation, perturbation theory with a field and Allen–Feldman sums in our DFT code (100 atoms): 407 s on 16 vCPUs (AMD EPYC)."]}